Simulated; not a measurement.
{"step": "CHCHCO* + O* → CCHCO* + OH*", "face": "Co(0001)", "about": "Part of a network of reactions for the thermal atomic layer deposition of Co on itself. The slab was cut from the crystal at rev-vdW-DF2's lattice (a = 2.478, c = 4.003 Å), and is 6.0 Å thick, with its lowest 50% of atoms held. It's a magnet in rev-vdW-DF2, with up to 1.7 μB on an atom, and the learned potentials that proposed its structures take no spin. In rev-vdW-DF2's tests of this slab with Cl, CO and an adatom, a finer k-mesh than the energies' moved an energy of adsorption by up to 0.02 eV (1.2%), a wider cell (where the site was the same) by 0.01 eV (0.7%), and more held layers by 0.02 eV (0.9%), where the percentages are of those energies' mean size. r²SCAN+rVV10 makes the clean slab a stronger magnet than rev-vdW-DF2 does (1.80 μB an atom against 1.67), and can stand apart on it: counted from CH₄ and H₂, it puts a C atom 0.67 eV higher, against at most 0.13 on the pure metals without spin.", "method": "Plane-wave PAW DFT in our DFT code. rev-vdW-DF2 made the structures and vibrations, from starts that learned potentials proposed, and r²SCAN+rVV10, optB88-vdW and RPBE are single points on those structures. optB88-vdW is close kin to rev-vdW-DF2, so their agreement shows little, and RPBE has no dispersion, so it binds large fragments too weakly. A star marks what is adsorbed. Each fragment is alone in its cell on a clean face, where a film that grows is crowded and rough. Energies are electronic, with no zero-point energy unless they say so. The slab is Co64, with its lowest 32 atoms held, in a cell of 0.85 nm² by 22.5 Å, with a dipole correction. Its k-mesh is 2×2 shifted for structures and 3×3 shifted for energies, which are extrapolated from a Gaussian smearing of 0.2 eV. Each energy had a search for lower electronic states. rev-vdW-DF2's also tested for a magnet, and the other methods have spin only where it found one. Wavenumbers are with the slab held still, so by the reduced mass the stretch of a bond to one of its atoms is too low, by up to about half where that atom is much the lighter. Reactants and products are each at their lowest found, and apart, from runs that aren't among those timed here. Atoms count as bonded within 1.22 times the sum of their covalent radii plus 0.1 Å, and hollows of different stacking aren't told apart.", "search": "The learned potential PET-MAD began 18 scans and 40 guesses with the bonds half made, and refined the lowest, which it also tried at 24 other places. Another learned potential climbed from 32 copies of the lowest tops. DFT tried 3 of the lowest paths, and a lower one may exist. Moves between sites and conformers are taken to be faster than the step. One calculator jumped between all these structures, which is the likely cause of any warning on its trajectory's energy.", "known_errors": ["Against 15 barriers of small molecules on Ru, Rh, Ir and NiAl, derived from measurements (three are those of functionals that match molecular beams, one of them RPBE), the mean absolute error was 0.41 eV (46% of the mean size) in rev-vdW-DF2, 0.50 (55%) in r²SCAN+rVV10, 0.35 (39%) in optB88-vdW and 0.16 (18%) in RPBE. On average rev-vdW-DF2 put the 7 from the gas 0.56 eV (77%) too low, the 5 splittings on the surface 0.29 eV (31%) too low and the 3 recombinations 0.28 eV (22%) too high. In rev-vdW-DF2, 29 differences between them of over 0.2 eV (0.87 on average) were 58% off, and 86% had the right sign. So rev-vdW-DF2 missed our pass mark (0.2 eV and 25%, with differences under 50% off and 85% right in sign). RPBE met it. Trends between faces are barely tested. No measured case had a halogen, a precursor or a large ligand, or was on Mo or a silicide.", "A random 162 steps were searched again on PET-MAD alone, about three times as hard and from another seed. In rev-vdW-DF2 its top was over 0.1 eV lower (about 14% of a typical barrier) in 24, and that much higher in 11. Only 10 of the lower ones were converged saddles that lead to the products, and those were at most 0.5 eV lower.", "As a test of the program alone, VASP made r²SCAN+rVV10 single points on the same structures for 1099 steps of smaller fragments without spin. Its barriers differed from our DFT code's by a mean 0.004 eV (0.6% of their mean size), and by at most 0.03."], "outcome": "The top is a saddle that was converged on DFT's forces, with a negative curvature along its mode. DFT relaxations from its two sides gave the structures before and after it. Those could stop at 0.05 eV/Å, so either may be a shelf and no true minimum.", "top_above_the_reactants_eV": {"rev-vdW-DF2": 1.23, "r²SCAN+rVV10": 1.21, "optB88-vdW": 1.29, "RPBE": 1.26, "range": "0.08 eV, 6% of their mean size (0.08 eV without RPBE)"}, "reaction_energy_eV": {"rev-vdW-DF2": 0.33, "r²SCAN+rVV10": 0.33, "optB88-vdW": 0.35, "RPBE": 0.34, "range": "0.02 eV, 6% of their mean size (0.02 eV without RPBE)", "signs": "agree"}, "rates": {"about": "By transition-state theory, at kT/h over the highest in free energy of the top and the two sides, with no tunnelling, diffusion or count of equivalent paths. Where two fragments meet, a constant is per site, and is to be multiplied by both coverages. The adsorbate's atoms vibrate harmonically on a rigid slab, with imaginary modes and those under 50 cm⁻¹ raised to that, which understates the entropy of what is loosely bound.", "°C": [200, 300, 400], "forward": {"rev-vdW-DF2_zero_point_change_to_the_top_eV": -0.13, "rev-vdW-DF2_prefactor_over_the_top_at_300_°C_per_s": "8.7e+12", "log10_rate_constant_per_s": {"rev-vdW-DF2": [1.2, 3.3, 4.8], "r²SCAN+rVV10": [1.4, 3.5, 4.9], "optB88-vdW": [0.5, 2.7, 4.3], "RPBE": [0.9, 3.1, 4.6], "range": [0.9, 0.8, 0.6], "range_without_RPBE": [0.9, 0.8, 0.6]}}, "backward": {"rev-vdW-DF2_zero_point_change_to_the_top_eV": -0.13, "rev-vdW-DF2_prefactor_over_the_top_at_300_°C_per_s": "5.5e+12", "log10_rate_constant_per_s": {"rev-vdW-DF2": [4.5, 6.0, 7.0], "r²SCAN+rVV10": [4.8, 6.2, 7.2], "optB88-vdW": [4.1, 5.6, 6.7], "RPBE": [4.4, 5.9, 6.9], "range": [0.7, 0.6, 0.5], "range_without_RPBE": [0.7, 0.6, 0.5]}}}, "in_rev-vdW-DF2": {"apart": {"CHCHCO*": "C to 3 Co (×2); C to 1 Co; O to 1 Co", "O*": "O to 3 Co", "CCHCO*": "C to 3 Co (×2); C to 1 Co; O to 1 Co", "OH*": "O to 3 Co"}, "along_the_path": {"before": {"eV_against_the_top_on_the_structures_mesh": -1.06, "parting_C1–H2_Å": 1.1, "forming_H2–O7_Å": 2.33, "bonded": "C to 2 Co; C to 1 Co; C to 3 Co; O to 2 Co; O to 3 Co"}, "top": {"eV_against_the_top_on_the_structures_mesh": 0.0, "parting_C1–H2_Å": 1.46, "forming_H2–O7_Å": 1.25, "bonded": "C to 3 Co (×2); C to 1 Co; O to 1 Co; O to 3 Co"}, "after": {"eV_against_the_top_on_the_structures_mesh": -0.81, "parting_C1–H2_Å": 4.16, "forming_H2–O7_Å": 0.97, "bonded": "C to 3 Co (×2); C to 1 Co; O to 1 Co; O to 3 Co"}}, "at_the_top": {"bonds_to_the_slab_Å": {"C1–Co(s)": [1.88, 2.0, 2.0], "C3–Co(s)": [2.11], "C5–Co(s)": [1.95, 2.14, 2.22], "O6–Co(s)": [1.99], "O7–Co(s)": [1.9, 1.91, 2.13]}, "own_bonds_Å": {"C1–C3": 1.41, "C3–H4": 1.1, "C3–C5": 1.45, "C5–O6": 1.29, "H2–O7": 1.25}, "bader_charge_e": -1.74, "bader_charges_e": {"C1": -0.57, "H2": 0.41, "C3": -0.07, "H4": 0.08, "C5": 0.45, "O6": -1.03, "O7": -0.99}, "work_function_eV": {"clean": 5.21, "with_it": 5.2}, "d_band_centre_of_the_bonded_atoms_when_clean_eV": -1.39, "moment_of_the_cell_μB": {"clean": 106.89, "with_it": 104.84}, "largest_move_of_a_slab_atom_Å": 0.1, "wavenumbers_cm-1": "1591i 146 185 252 290 299 366 377 392 436 470 519 631 804 935 1024 1134 1299 1311 1392 3016", "structure_Å": "C1 0.00 0.00 1.33; H2 0.78 -1.18 1.68; C3 -0.24 1.17 2.08; H4 0.37 1.49 2.94; C5 -1.25 2.06 1.55; O6 -1.45 3.25 1.98; O7 1.30 -2.27 1.36; Co(s) -1.18 -0.68 0.03; Co(s) 1.41 -0.59 0.05; Co(s) 0.18 1.52 0.05; Co(s) -2.35 1.47 0.06; Co(s) -1.12 3.70 0.07; Co(s) 0.07 -2.86 0.04; Co(s) 2.63 -2.77 0.08"}}, "run_times": ["a search for a fragment's poses with the learned potential PET-MAD (70 atoms): 375 s on 16 vCPUs (Intel Xeon).", "a search for a step's saddles with the learned potential PET-MAD (71 atoms): 1,347 s on 16 vCPUs (AMD EPYC).", "rev-vdW-DF2 search for a saddle and its ends in our DFT code, with the learned potential PET-MAD choosing the steps, 2 runs (71 atoms): 839 to 968 s each on 16 vCPUs (AMD EPYC).", "rev-vdW-DF2 relaxation of a slab in our DFT code (64 atoms): 82 s on 16 vCPUs (Intel Xeon).", "rev-vdW-DF2 single point on a slab in our DFT code, with a search for lower electronic states, 3 runs (64 to 71 atoms): 138 to 356 s each on 16 vCPUs (AMD EPYC, Intel Xeon).", "r²SCAN+rVV10 single point on a slab in our DFT code, with a search for lower electronic states, 2 runs (64 to 71 atoms): 241 to 397 s each on 16 vCPUs (AMD EPYC).", "optB88-vdW single point on a slab in our DFT code, with a search for lower electronic states, 2 runs (64 to 71 atoms): 216 to 277 s each on 16 vCPUs (AMD EPYC, Intel Xeon).", "RPBE single point on a slab in our DFT code, with a search for lower electronic states, 2 runs (64 to 71 atoms): 124 to 184 s each on 16 vCPUs (AMD EPYC).", "searches for saddles and their ends with a learned potential, and not DFT (71 atoms): 18 s on one shared H100.", "rev-vdW-DF2 force constants of an adsorbate by finite differences in our DFT code, 2 runs (71 atoms): 642 to 700 s each on 16 vCPUs (AMD EPYC)."]}